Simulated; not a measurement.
{"formula": "ErFe6Sn6", "space_group": "Cmcm", "property": "Mössbauer parameters", "of": {"nucleus": "119Sn"}, "method": {"name": "r²SCAN", "program": "our DFT code", "known_error": "In our tests its isomer shifts missed 27 measured ones by 0.12 mm/s on average, and its splittings were typically a quarter off, and too large for tin(II)."}, "notes": ["The parameters are for atoms at rest. Velocities are for the γ ray of 23.87 keV. The splitting has the sign of eQVzz, for the excited level's tabulated quadrupole moment Q of −132 mb (Stone, IAEA, INDC(NDS)-0833, 2021). A site's number counts its element's sites in the structure's order.", "The hyperfine field rests on the calculated magnetic order, leaves out its orbital and dipolar parts, and isn't given as a value. At Sb in Pd₂MnSb it was 15% too large (Phys. Rev. C 13, OSTI 7362589).", "The isomer shift is against CaSnO₃ or SnO₂, from the density at the nucleus by a straight line that is fitted to the measured shifts of 27 sites. How well it ranks similar crystals hasn't been tested. Any hyperfine field from the 4f moments of Er is left out.", "Spin–orbit coupling is left out, which can move the gradients at and beside Sn. In our tests it moved some heavy elements' by next to nothing, and Bi's in Bi₂Se₃ by over half.", "The gradients are those of the magnetic state, whose order, uneven filling of the orbitals or slight distortion can give a site a gradient or an asymmetry that the structure's symmetry forbids.", "Where the asymmetry is near 1, the signs and Vzz's axis say little.", "The remaining notes are on the crystal's structure and ground state.", "Er is calculated as trivalent, with its 4f electrons held in the core, so their moment and levels are left out. Its PAW file is pslibrary's, regenerated with an added f projector that was set by agreement with VASP.", "r²SCAN puts the magnetic metals Cr, Fe and Co too low in energy beside many of their compounds, so one that has been made can seem unstable, most of all where that element is among its competing phases. r²SCAN puts grey tin, the reference for Sn, about 0.1 eV per atom too far below white tin, the metal (against the real difference in Mehl et al., arXiv:2010.07168). So a metal's formation energy can be about 0.1 eV too high for each Sn atom, as our fit to measured intermetallics also finds, with a wide scatter. That changes its energy above the hull only where elemental Sn is a competing phase.", "r²SCAN can give a metal moments that are too large, or that the real one lacks, and can choose the wrong order."], "values": {"sites": {"Sn1": {"isomer_shift_mm_per_s": 1.6, "quadrupole_splitting_mm_per_s": 1.12, "Vzz_1e21_V_per_m2": -13.4, "asymmetry": 0.2, "Vzz_axis": "along a", "contact_hyperfine_field_T": null}, "Sn2": {"isomer_shift_mm_per_s": 1.68, "quadrupole_splitting_mm_per_s": -1.6, "Vzz_1e21_V_per_m2": 17.4, "asymmetry": 0.82, "Vzz_axis": "along b", "contact_hyperfine_field_T": null}, "Sn3": {"isomer_shift_mm_per_s": 1.87, "quadrupole_splitting_mm_per_s": 1.73, "Vzz_1e21_V_per_m2": -20.9, "asymmetry": 0.0, "Vzz_axis": "along a", "contact_hyperfine_field_T": null}, "Sn4": {"isomer_shift_mm_per_s": 1.87, "quadrupole_splitting_mm_per_s": 1.72, "Vzz_1e21_V_per_m2": -20.8, "asymmetry": 0.0, "Vzz_axis": "along a", "contact_hyperfine_field_T": null}, "Sn5": {"isomer_shift_mm_per_s": 1.88, "quadrupole_splitting_mm_per_s": 1.79, "Vzz_1e21_V_per_m2": -21.5, "asymmetry": 0.15, "Vzz_axis": "along a", "contact_hyperfine_field_T": null}, "Sn6": {"isomer_shift_mm_per_s": 1.79, "quadrupole_splitting_mm_per_s": 1.89, "Vzz_1e21_V_per_m2": 19.8, "asymmetry": 0.99, "contact_hyperfine_field_T": null}, "Sn7": {"isomer_shift_mm_per_s": 1.62, "quadrupole_splitting_mm_per_s": 1.15, "Vzz_1e21_V_per_m2": -13.8, "asymmetry": 0.11, "Vzz_axis": "along a", "contact_hyperfine_field_T": null}, "Sn8": {"isomer_shift_mm_per_s": 1.62, "quadrupole_splitting_mm_per_s": 1.13, "Vzz_1e21_V_per_m2": -13.6, "asymmetry": 0.02, "Vzz_axis": "along a", "contact_hyperfine_field_T": null}, "Sn9": {"isomer_shift_mm_per_s": 1.81, "quadrupole_splitting_mm_per_s": 0.35, "Vzz_1e21_V_per_m2": -4.23, "asymmetry": 0.11, "Vzz_axis": "along its bonds to Er and Sn", "contact_hyperfine_field_T": null}, "Sn10": {"isomer_shift_mm_per_s": 1.82, "quadrupole_splitting_mm_per_s": 0.34, "Vzz_1e21_V_per_m2": -4.15, "asymmetry": 0.07, "Vzz_axis": "along a (along its bonds to Er and Sn)", "contact_hyperfine_field_T": null}}, "mean_isomer_shift_mm_per_s": 1.76}, "structure": {"cell": {"a": 8.945, "b": 37.392, "c": 5.409}, "sites": [["Er", "4c", 0, 0.063, 0.25], ["Er", "4c", 0, 0.8103, 0.25], ["Fe", "8d", 0.25, 0.25, 0], ["Fe", "8e", 0.2467, 0, 0], ["Fe", "8g", 0.2472, 0.1876, 0.25], ["Fe", "8g", 0.2463, 0.9373, 0.25], ["Fe", "16h", 0.2467, 0.125, 0.001], ["Sn", "4c", 0, 0.1468, 0.25], ["Sn", "4c", 0, 0.2304, 0.25], ["Sn", "4c", 0, 0.3961, 0.25], ["Sn", "4c", 0, 0.4792, 0.25], ["Sn", "4c", 0, 0.6447, 0.25], ["Sn", "4c", 0, 0.7272, 0.25], ["Sn", "4c", 0, 0.895, 0.25], ["Sn", "4c", 0, 0.9791, 0.25], ["Sn", "8g", 0.1644, 0.3129, 0.25], ["Sn", "8g", 0.1647, 0.5623, 0.25]], "relaxed_in": "r²SCAN", "starting_structure": "a measured one from the Crystallography Open Database"}, "ground_state": {"method": "r²SCAN", "program": "our DFT code", "energy_above_hull_meV_per_atom": 62, "magnetic_order_without_4f_moments": "antiferromagnetic"}, "notes_on_the_results": {"notes": ["At Sn1 the calculation gives a contact hyperfine field of zero.", "At Sn2 the calculation gives a contact hyperfine field of zero.", "At Sn3 the calculation gives a contact hyperfine field of zero.", "At Sn4 the calculation gives a contact hyperfine field of zero.", "At Sn5 the calculation gives a contact hyperfine field of zero.", "At Sn6 the asymmetry is so near 1 that the quadrupole splitting and Vzz have no sign.", "At Sn6 the calculation gives a contact hyperfine field of zero.", "At Sn7 the calculation gives a contact hyperfine field of zero.", "At Sn8 the calculation gives a contact hyperfine field of zero.", "At Sn9 the calculation gives a contact hyperfine field of size 53.5 T.", "At Sn10 the calculation gives a contact hyperfine field of size 54.4 T.", "By Löwdin's projections, Sn3's valence shell holds 1.48 s and 2.86 p electrons, of which the p orbital along the axis of Vzz holds 1.17 electrons, and the two across it 0.84 each on average; Sn4's valence shell holds 1.48 s and 2.86 p electrons, of which the p orbital along the axis of Vzz holds 1.17 electrons, and the two across it 0.84 each on average; Sn5's valence shell holds 1.48 s and 2.85 p electrons, of which the p orbital along the axis of Vzz holds 1.17 electrons, and the two across it 0.84 each on average. These counts move charge from anions to cations, so they compare only between sites with like neighbours, and to about 0.03 electron. In our tests such counts followed large changes of a gradient, but not always those of about 10%. In a few test crystals an s electron was worth about +3.6 mm/s of shift, and a p electron −0.4."]}, "run_times": {"this_property": ["Our DFT code, r²SCAN single point with electric field gradients, 2 runs (104 atoms, spin-polarised): 8.2 min (32 k-points) and 33 min (56 k-points) on 32 vCPUs (Intel Xeon).", "Our DFT code, r²SCAN single point (104 atoms, 48 k-points, spin-polarised): 26 min on 32 vCPUs (Intel Xeon).", "Together these used 36 vCPU-hours."]}}